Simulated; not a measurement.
{"formula": "Ni7Rh", "space_group": "Fm-3m", "property": "Bader charges", "method": {"name": "r²SCAN, with Bader's analysis of the density", "program": "our DFT code", "known_error": "In our tests on over 100 crystals, our DFT code's and VASP's mean charges of an element differed by 0.01 e in the median, and by about 0.3 e at most, in perchlorates, where our DFT code's match a calculation with all the electrons."}, "notes": ["A Bader charge is not an oxidation state: in a salt it's usually smaller, and in an alloy it also counts how the atoms share the space.", "Our own script averages the atoms' charges, and gives any maximum of the density on a bond between two like atoms of a non-metal or metalloid to those atoms.", "Electrons between the atoms, as in an electride, count as an atom's unless the density has a maximum there.", "The remaining notes are on the crystal's structure and ground state.", "r²SCAN can give a metal moments that are too large, or that the real one lacks, and can choose the wrong order."], "values": {"mean_charges_e": {"Ni": 0.05, "Rh": -0.37}, "mean_basin_volumes_Å3": {"Ni": 10.6, "Rh": 14.1}}, "structure": {"cell": {"a": 7.075}, "sites": [["Ni", "4a", 0, 0, 0], ["Ni", "24d", 0, 0.25, 0.25], ["Rh", "4b", 0.5, 0.5, 0.5]], "relaxed_in": "r²SCAN", "starting_structure": "a calculated one from the Alexandria database"}, "ground_state": {"method": "r²SCAN", "program": "our DFT code", "energy_above_hull_meV_per_atom": 14, "magnetic_order": "ferromagnetic"}, "run_times": {"this_property": ["Our DFT code, r²SCAN single point with Bader charges (8 atoms, 1,024 k-points, spin-polarised): 33 s on 4 vCPUs (AMD EPYC)."]}}